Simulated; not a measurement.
{"formula": "HgIr2O6", "space_group": "C2/m", "property": "altermagnetism and spin splitting", "method": {"name": "r²SCAN", "program": "dft", "known_error": "Its classing of a given order agreed with a second analysis for all 137 antiferromagnets in our tests, so it is as sure as the calculated order and structure."}, "notes": ["The values leave out spin–orbit coupling.", "The remaining notes are on the crystal's structure and ground state.", "With spin–orbit coupling a gap in r²SCAN is usually too narrow, so it needn't be nearer the real one than the gap without.", "The magnetic orders were compared without spin–orbit coupling, which is strong on Ir, and can change which is lowest.", "r²SCAN can choose the wrong magnetic order, or give one to a crystal that really has none."], "caution": "The crystal's structure or ground state is in some doubt; see the notes after the results.", "values": {"is_altermagnet": false, "largest_spin_moment_within_a_sphere_μB": 0.64}, "structure": {"cell": {"a": 5.178, "b": 9.221, "c": 4.807, "beta": 93.58}, "sites": [["Hg", "2a", 0, 0, 0], ["Ir", "4h", 0, 0.3346, 0.5], ["O", "4i", 0.3631, 0, 0.276], ["O", "8j", 0.1985, 0.1851, 0.7137]], "relaxed_in": "r²SCAN", "starting_structure": "a calculated one, made by putting other elements into a structure from the Materials Project or the Crystallography Open Database and relaxing it with the learned potential PET-OMat"}, "ground_state": {"method": "r²SCAN", "program": "dft", "energy_above_hull_meV_per_atom": 92, "magnetic_order": "antiferromagnetic"}, "notes_on_the_results": {"notes": ["In the calculated order, spins are parallel out to 3.02 Å, and opposed in all of the Ir–Ir pairs at 3.05 Å. The real crystal's pattern can be another.", "It isn't an altermagnet, since a translation takes one spin's atoms to the other's, which makes the two spins' bands the same at every k-point. None of the orders that were searched is one.", "The remaining notes are on the crystal's structure and ground state.", "The crystal's relaxation began in space group P-31m with 9 atoms in the primitive cell, and didn't keep that symmetry.", "Without a U, the gap in r²SCAN of a compound with moments on an open d shell can be several times too narrow.", "By the formula's charges, its Ir has four 5d electrons, and in an octahedron spin–orbit coupling usually leaves such an ion with no moment (J = 0). So the real crystal may well have no moments on Ir, and no order of them. In our tests K₂OsBr₆ and Ba₂YIrO₆ kept their moments even with the coupling, though both are really non-magnetic (Warzanowski et al., doi:10.1103/PhysRevB.108.125120, 2023; and Hammerath et al., arXiv:1707.06027, 2017)."]}}